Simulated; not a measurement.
{"formula": "C8H4Cu3N7", "space_group": "C2/c", "property": "effective masses", "method": {"name": "r²SCAN+rVV10 without spin–orbit coupling or phonons, as the bare bands' conductivity masses, averaged over each edge's carriers at 300 K", "program": "The DFT code and BoltzTraP2 26.3.1"}, "notes": ["A carrier's mass is the harmonic mean over directions.", "The distance to the next band is the least at one k-point, among the states within 0.1 eV of the edge.", "A density-of-states mass gives the effective density of states at 300 K, and can lie under the conductivity mass where a band isn't parabolic.", "Coordinates of k are in the reciprocal axes of the conventional cell.", "The remaining notes are on the crystal's structure and ground state.", "The gap in r²SCAN+rVV10 is typically 20 to 30% too narrow, by our tests."], "caution": "Some of these results are doubtful; see the notes after them.", "values": {"electron_mass_mₑ": 22, "electron_masses_by_direction_mₑ": {"at 12° from c": 16, "along b": 27, "at 12° from the normal to the bc plane": 28}, "electron_density_of_states_mass_mₑ": 15, "effective_density_of_conduction_states_at_300_K_per_cm3": 1.4e+21, "conduction_bottom_at": "near k = (0.52, 0, −0.16)", "distance_to_the_next_conduction_band_eV": 0.0, "hole_mass_mₑ": 6.4, "hole_masses_by_direction_mₑ": {"at 4° from c": 2.7, "at 4° from the normal to the bc plane": 20, "along b": 24}, "hole_density_of_states_mass_mₑ": 11, "effective_density_of_valence_states_at_300_K_per_cm3": 8.7e+20, "valence_top_at": "near k = (0.25, 0, −0.44)", "distance_to_the_next_valence_band_eV": 0.0}, "structure": {"cell": {"a": 12.019, "b": 11.785, "c": 8.58, "beta": 128.43}, "sites": [["Cu", "4e", 0, 0.0535, 0.25], ["Cu", "8f", 0.1824, 0.0973, 0.9064], ["C", "4e", 0, 0.4594, 0.25], ["C", "4e", 0, 0.5831, 0.25], ["C", "8f", 0.0729, 0.2814, 0.4211], ["C", "8f", 0.0759, 0.3986, 0.4276], ["C", "8f", 0.1495, 0.0145, 0.5367], ["N", "4e", 0, 0.2225, 0.25], ["N", "8f", 0.0688, 0.2451, 0.8232], ["N", "8f", 0.1148, 0.3519, 0.8735], ["N", "8f", 0.1767, 0.0543, 0.6827], ["H", "8f", 0.1308, 0.2317, 0.5566], ["H", "8f", 0.1372, 0.4415, 0.5699]], "relaxed_in": "r²SCAN+rVV10", "starting_structure": "a measured one from the Crystallography Open Database"}, "ground_state": {"method": "r²SCAN+rVV10", "program": "dft", "energy_above_hull_meV_per_atom": 265, "magnetic_order": "none"}, "notes_on_the_results": {"notes": ["The remaining notes are on the crystal's structure and ground state.", "Its volume ends 6% smaller than in the measured structure from which it began."], "on_the_method": {"known_error": "We have no test on bands as narrow as its electrons' and holes', whose masses depend strongly on the functional, and whose real carriers often hop as small polarons."}}, "run_times": {"this_property": ["r²SCAN+rVV10 single point with band energies, 6 runs (44 atoms, 3×3×3 k-mesh): from 7 s (bands at 2 k-points) to 55 s (bands at 320 k-points) on 16 vCPUs (AMD EPYC), summing to 3.3 min.", "BoltzTraP2, band interpolation and Boltzmann transport (44 atoms, 7 bands, 551 irreducible k-points): 4 s on 4 vCPUs (Intel Xeon).", "Together these used 54 vCPU-minutes."]}}